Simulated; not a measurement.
{"formula": "Dy2O3", "space_group": "Ia-3", "property": "point defect", "of": {"defect": "interstitial Ru"}, "method": {"name": "HSE06 supercell at one k-point, with the atoms relaxed from where r²SCAN left them after a search in PBEsol, and corrected for its size, with r²SCAN's changes of energy in a larger supercell of 160 atoms", "program": "VASP 6.6.1, with our DFT code for the band gap and the permittivities, and pydefect 0.10.1 for the correction", "known_error": "Twelve levels of V to Ni in five semiconductors, none an oxide or halide, lay 0.2 eV too near the valence band on average and up to 0.75; those tests had no larger supercell, no relaxation in the hybrid and no 4d or 5d guest. This method failed a later check on impurities of many sorts, though it would have passed without the cases in Ge. It missed 11 of 52 measured levels, and we allowed at most a fifth. With each missed one put at a band edge, it was off by 17% of the gap on average, and a guess of mid-gap by 24%. That leaves out 54 more, which it hadn't settled or hadn't been run for. Of the 33 in hosts other than Ge it missed 2, and was off by 9%, against that guess's 24%."}, "notes": ["Where Ru has a partly filled d or f shell, its levels are less sure, since its starting structures and spins come from semilocal functionals, and a hybrid too can misplace such a shell.", "No charge more positive than +4 was calculated, though it may reach one, so a level may be missing. Each charge's spin was chosen at a k-point that splits degenerate levels, and in PBEsol unless another came close there, so a higher one may be the true one. Only its likeliest places were calculated, so a lower one may have been missed. Only the nearest neighbours are listed, so longer bonds may be left out.", "The remaining notes are on the crystal's structure and ground state.", "Dy is calculated as trivalent, with its 4f electrons held in the core, so their moment and levels are left out. Its PAW file is pslibrary's, regenerated with an added f projector that was set by agreement with VASP.", "The gap in r²SCAN is usually too narrow, but the 4f levels that are left out, above all Pr's and Tb's, can really lie inside a wide gap, and make the real one narrower still."], "caution": "Some of these results are doubtful; see the notes after them.", "values": {"host_band_gap_eV": 5.48, "stable_charges": [4, 3, 2, 1, 0, -2], "further_charges_may_be_stable": true, "transition_levels": [{"charges": "+4/+3", "above_valence_band_eV": 0.52, "below_conduction_band_eV": 4.97}, {"charges": "+3/+2", "above_valence_band_eV": 1.46, "below_conduction_band_eV": 4.02}, {"charges": "+2/+1", "above_valence_band_eV": 3.61, "below_conduction_band_eV": 1.88}, {"charges": "+1/0", "above_valence_band_eV": 4.4, "below_conduction_band_eV": 1.09}, {"charges": "0/-2", "above_valence_band_eV": 4.7, "below_conduction_band_eV": 0.79}], "capture_of_a_carrier": {"charge_before": 1, "captures": "hole", "zero_phonon_line_eV": 3.61, "relaxation_energy_eV": 1.55, "mean_phonon_energy_meV": 51, "huang_rhys_factor": 30.0, "classical_barrier_to_nonradiative_capture_eV": 0.69, "emission_peak_if_radiative_eV": 2.06, "emission_width_at_300_K_eV": 0.76}}, "structure": {"cell": {"a": 10.598}, "sites": [["Dy", "8a", 0, 0, 0], ["Dy", "24d", 0.2825, 0, 0.25], ["O", "48e", 0.0986, 0.141, 0.6295]], "relaxed_in": "r²SCAN", "starting_structure": "a calculated one from the Materials Project"}, "ground_state": {"method": "r²SCAN", "program": "our DFT code", "energy_above_hull_meV_per_atom": 0, "magnetic_order_without_4f_moments": "none"}, "notes_on_the_results": {"notes": ["Charges from +4 to −2 were calculated, in a supercell of 80 atoms whose images lie 10.6 Å apart. There, at one mean-value k-point, away from Γ, VASP relaxed 23 defect structures with PBEsol, and then, with r²SCAN, the best at each charge that the defect held. A relaxation stops, often at its first step in the second functional, once it is predicted to gain under 4 meV more in the first or 8 meV in the second, and that gain is counted. One that runs out of steps may have up to 50 meV left. The size correction (after Kumagai and Oba) uses a static permittivity of 12.8.", "VASP then relaxed the perfect cell and seven of the defect's structures in HSE06, on the same lattice. The perfect cell's atoms moved by up to 0.01 Å, which gained 0.01 eV, and the defect's structures were given the same moves beforehand. The valence-band top is the perfect cell's highest level, moved by r²SCAN's step from its k-point to the true top, and the gap of 5.5 eV is HSE06's by our DFT code. The 4f electrons of Dy are held in the core, so any band edge, level or trapping that they would bring is left out.", "With r²SCAN, VASP also relaxed the states that are stable or nearly so in a larger supercell, of 160 atoms whose images lie 15.0 Å apart, and corrected them likewise. That changed their energies by +0.17 eV at +4, +0.09 eV at +3, +0.03 eV at +2, 0.00 eV at +1, −0.03 eV at 0, −0.07 eV at −1 and −0.07 eV at −2. HSE06 wasn't run in that cell, and its energies at those charges are given the same changes.", "As the Fermi level rises through the gap, the defect's charge goes from +4 to +3, then +2, then +1, then 0, then −2. (+4/+3) lies 0.52 eV above the valence-band top and 4.97 eV below the conduction-band bottom. (+3/+2) lies 1.46 eV above the valence-band top and 4.02 eV below the conduction-band bottom. (+2/+1) lies 3.61 eV above the valence-band top and 1.88 eV below the conduction-band bottom. (+1/0) lies 4.40 eV above the valence-band top and 1.09 eV below the conduction-band bottom. (0/−2) lies 4.70 eV above the valence-band top and 0.79 eV below the conduction-band bottom. It takes more than one electron at once, but there the charge −1 lies 0.04 eV higher, so near that a negative U isn't shown.", "Counting from the valence-band top, the study from r²SCAN's energies, in the same gap, has (+4/+3) at 0.65 eV; (+3/+2) at 1.48 eV; (+2/+1) at 3.56 eV; (+1/0) at 4.32 eV; (0/−1) at 4.58 eV; (−1/−2) at 4.59 eV.", "At a charge of +2, it has 6 O at 2.17 Å. At a charge of +1, with one unpaired electron and 77% of the atoms' spin on one Ru, it has 6 O at 2.20 to 2.45 Å. At a charge of +3, with one unpaired electron and 88% of the atoms' spin on one Ru, it has 6 O at 2.09 Å. At a charge of 0, it has 4 O at 2.20 Å. At a charge of +4, with two unpaired electrons and 78% of the atoms' spin on one Ru, it has 6 O at 1.95 to 2.06 Å.", "The defect's own relaxation in HSE06 gained 0.04 eV at +4, 0.02 eV at +3, 0.01 eV at +2, 0.01 eV at +1, 0.01 eV at 0, 0.01 eV at −1 and 0.02 eV at −2.", "At a charge of +1 the defect can capture a hole from the valence-band top, which frees 3.61 eV. The atoms then move, by 3.1 amu^½ Å in mass-weighted distance, and give 1.55 eV to phonons, so the emission peaks at 2.06 eV. Of that relaxation, 0.36 eV is the correction for the cell's size, mostly for the ions' polarisation beyond it. The motion and its forces are only those within the cell. By the forces that set off that motion, the phonons' mean energy is 51 meV, and so the Huang–Rhys factor is 30. That makes the band 0.66 eV wide at half its height in the cold, and 0.76 eV at 300 K. The two states' parabolas cross 0.69 eV up, which is the classical barrier to capture without light. Any error in HSE06's gap passes into these energies. Stiff modes rule the phonons' mean energy, so the Huang–Rhys factor is a lower bound. This isn't the light of a transition within Ru's own d or f shells, which wasn't calculated. In our one test, HSE06 put the emission of C in GaN 0.6 eV too low.", "HSE06 often makes so wide a gap too narrow, by a few tenths of an eV or, in the widest, by over 2 eV, so levels may lie further from one edge or both than is given, and one just inside the true gap may be missed.", "The functionals r²SCAN, HSE06 and DD-RSH-CAM agree that this defect can turn positive (a donor level) or negative (an acceptor level), but not on its charges: in r²SCAN and DD-RSH-CAM it is stable at a charge of +4, +3, +2, +1, 0, −1 and −2; in HSE06 at +4, +3, +2, +1, 0 and −2. A level counts here however deep it is, and needn't dope the crystal. Further charges may be stable in each. Of the levels that can be compared, (+4/+3) differs most: r²SCAN, HSE06 and DD-RSH-CAM put it 12%, 9% and 22% of the way up their gaps, and differ by 13% of the gap. These results aren't independent: each hybrid starts from r²SCAN's structures and spins and tries no other charge, and r²SCAN takes HSE06's band edges.", "Across a series of dopants between the atoms in this crystal, r²SCAN, HSE06 and DD-RSH-CAM mostly agree on the trend of the levels that all three give as values. Among 8 dopants, 32 pairs of those levels have the same charges and lie at least 5% of the gap apart in some functional, and all three put 27 of these pairs in the same order. That leaves out any level that one of them doesn't settle, on which they may agree less. On whether a dopant can turn positive, negative, both or neither anywhere in the gap, they agree for 7 of the 7 whose stable charges all three give.", "The remaining notes are on the crystal's structure and ground state.", "Only estimates put some other structures of this formula higher, so one may still be lower. They rest partly on a stored DFT result in VASP's r²SCAN+rVV10, shifted by a fit to the scale of our DFT code's r²SCAN, and partly on a structure that a learned potential relaxed, and DFT didn't."]}, "run_times": {"this_property": ["Our DFT code, r²SCAN single point (40 atoms, 3×3×3 k-mesh): 10 s on 4 vCPUs (AMD EPYC).", "Our DFT code, HSE06 single point with band energies (40 atoms, 2×2×2 k-mesh, bands at 2 k-points): 2.6 min on 16 vCPUs (AMD EPYC).", "Our DFT code, r²SCAN single point with band energies (40 atoms, 32 k-points, bands at 4 k-points): 18 s on 4 vCPUs (AMD EPYC).", "Our DFT code, r²SCAN DFPT Γ-point phonons, permittivity and Born charges with their ground state (40 atoms, 3×3×3 k-mesh): 9.3 min on 16 vCPUs (AMD EPYC).", "pydefect, finite-size charge corrections, 40 runs: 2 to 3 s each on 4 vCPUs (AMD EPYC), summing to 1.7 min.", "Its runs, timed or not, include those on the perfect crystal, and the semilocal search for the defect's structures."]}}